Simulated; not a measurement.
{"formula": "SrGe", "space_group": "Cmcm", "property": "electric field gradients and quadrupole couplings", "method": {"name": "r²SCAN", "program": "dft", "known_error": "In our tests on 74 crystals, 83 quadrupole couplings of various elements lay typically 10% from the measured ones, and within 25% four times in five, though small ones can be far off."}, "notes": ["The gradients are for atoms at rest. Vzz is the tensor's principal value of largest size. A coupling is the size of eQVzz/h, for the isotope's tabulated quadrupole moment Q (Stone, IAEA, INDC(NDS)-0833, 2021)."], "caution": "Some of these results are doubtful; see the notes after them.", "structure": {"cell": {"a": 4.829, "b": 11.385, "c": 4.191}, "sites": [["Sr", "4c", 0, 0.1364, 0.25], ["Ge", "4c", 0, 0.4297, 0.25]], "relaxed_in": "r²SCAN", "starting_structure": "a measured one from the Crystallography Open Database"}, "values": {"sites": {"Sr": {"Vzz_1e21_V_per_m2": -1.88, "asymmetry": 0.65, "isotope": "87Sr", "quadrupole_coupling_size_MHz": 13.9, "highest_NQR_line_MHz": 2.23}, "Ge": {"Vzz_1e21_V_per_m2": -12.7, "asymmetry": 0.68, "Vzz_axis": "along a", "isotope": "73Ge", "quadrupole_coupling_size_MHz": 60.2, "highest_NQR_line_MHz": 9.65}}}, "ground_state": {"method": "r²SCAN", "program": "dft", "energy_above_hull_meV_per_atom": 0, "magnetic_order": "none"}, "notes_on_the_results": {"notes": ["By Löwdin's projections, Ge's p orbital along the axis of Vzz holds 1.20 electrons, and the two across it 0.90 each on average. These counts move charge from anions to cations, so they compare only between sites with like neighbours, and to about 0.03 electron. They can explain a change of tens of percent in a gradient, but no smaller one.", "At Sr, a coarser mesh of k-points may change the gradient by up to a quarter, or by 0.04 × 10²¹ V/m² where it is small.", "The remaining notes are on the crystal's structure and ground state.", "Learned potentials relaxed some other structures of this formula and put them higher, and DFT didn't calculate them, so one may still be lower."]}, "run_times": {"this_property": ["r²SCAN single point with electric field gradients, 2 runs (4 atoms): 11 s (9,072 k-points) and 11 s (3,520 k-points) on 16 vCPUs.", "r²SCAN single point (4 atoms, 1,920 k-points): 12 s on 4 vCPUs (AMD EPYC).", "Together these used 6.7 vCPU-minutes."]}}